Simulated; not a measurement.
{"property": "core-level binding energies and their shifts (XPS)", "surface": "bare W(110)", "species": "pyrrole (pyrrole), adsorbed whole. 2 of its C are each bonded to 1 W of the surface; its N is bonded to 1 W of the surface; 2 of its C are each bonded to 2 W of the surface.", "structure_from": "r²SCAN+rVV10 in our DFT code relaxed it, after a search with a learned potential. It's the lowest structure found in which the adsorbate stays whole, and its reactions, which may lead lower, weren't searched for. In that functional it lies at -2.74 eV from the clean slab and the free adsorbate.", "series": ["Core levels after adsorption of aromatic rings on bare W(110), changing the ring", "Core levels after adsorption of pyrrole on the close-packed faces of bare metals, changing the metal", "Core levels after adsorption of pyrrole on the metals, nitrides and oxides that meet in selective deposition, changing the surface"], "slab": "The slab was cut from the bulk crystal, with 4 atomic layers. The lowest 2 are held at the bulk's places. Here its cell has 64 W, 4 C, N and 5 H in all, on 1.13 nm², which makes 0.88 of the added species per nm².", "definition": "A binding energy is the energy that takes one electron out of that atom's core shell, with the other electrons relaxed and the nuclei held, as in the main line of an X-ray photoelectron spectrum (XPS). It counts from the Fermi level. For a shift from a gas, the clean face's work function is added. A shift is this line less the other, so that a positive one is a higher binding energy. Its initial-state part is the change in the depth of the shell's Kohn–Sham level without a hole, and its final-state part is the rest, which is negative where the hole is better screened. Satellites, multiplets and vibrations are left out.", "method": "Plane-wave PAW DFT in VASP 6.6.1, in r²SCAN, RPBE and PBEsol, all on that one structure, with a cutoff of 450 eV, real-space projectors, Gaussian smearing of 0.15 eV, a Γ-centred 3×3 mesh, and the Coulomb kernel cut off across the vacuum. The PAW files are W_sv_GW, C, N_GW and H. Each energy is the difference of two self-consistent total energies, with and without the hole (ΔSCF). The hole is spherical and has no spin, and the rest of the core is frozen. The runs have no spin. The electron goes to the Fermi level. Our own classical correction, for a charge and its mirror image with the calculated dipole, takes out the repulsion of the hole's periodic images. Charges are Bader's, from critic2, and count the hole's own. They're only a rough guide to a shift, since a hole makes its atom's basin swell, and the border between two atoms of one element moves easily. So a species' gain of Bader electrons overstates what the hole draws from the slab, most of all where its atom is bonded to the surface. A bond here is a distance within about 0.4 Å of the sum of two covalent radii.", "scale": "The calculation gives only differences, so each functional is made to match one measured line of each element, which no shift depends on: N 1s at 405.52 eV in NH3 gas (as given by Jana and Herbert, 2023); C 1s at 290.84 eV in CH4 gas (as given by Wang and Chong, 2025); W 4f7/2 at 31.4 eV from the Fermi level in tungsten (as given by the X-Ray Data Booklet).", "known_errors": "Our lab check was on faces of metals, clean and with atoms or small molecules. r²SCAN missed 19 measured shifts of the substrate's own top atoms by 0.07 eV on average, or 20% of their mean size (RPBE by 0.06 eV and PBEsol by 0.06 eV), and by 0.1 at most, and had the right sign in 15 of the 15 of 0.2 eV or more. It missed 34 binding energies by 0.20 eV on average, or 0.05% (RPBE by 0.26 eV and PBEsol by 0.27 eV), and by 0.7 at most. In a change of those from one species or surface to another it missed by 0.29 eV, or 23% of the changes' mean size. That met our own marks. It had no case like this one, with such a species on this sort of substrate, so these values' errors may be larger. On the molecules by which we chose the PAW files, r²SCAN's shifts differed on average from those of all-electron PySCF, whose whole core relaxes, by 0.04 eV for N (1%; 8 molecules; 0.02 eV in the final-state part alone), 0.05 eV for C (1%; 10 molecules; 0.03 eV in the final-state part alone) and 0.07 eV for W (1%; 4 molecules; 0.03 eV in the final-state part alone). In tests on Al, Cu or Ru, a line moved by 0.02 eV on average and 0.07 at most with the holes twice as far apart, at the same coverage (6 holes, in PBEsol); by 0.01 eV on average and 0.02 at most with a finer k-mesh (6 holes, in PBEsol); by 0.04 eV on average and 0.14 at most with a cutoff of 600 eV and exact projectors (6 holes, in r²SCAN). At the top of a tall species the holes' distance moved one by 0.11 eV. No thicker slab of a metal was tested. No shift of a surface species from a free molecule was checked against measurements, and such a one also has the error of the face's vacuum level. The lines are for this coverage, and include the field of the species in the other cells. In three PBEsol tests outside metals, a quarter of the coverage moved a line by 0.14 to 0.37 eV, or 14 to 27% of the species' change to the vacuum level. A line also depends on its structure: bonds 0.02 Å shorter moved one molecule's Hf 4f by 0.22 eV.", "substrate": {"about": "Its own lines are of a hole in a supercell of 64 atoms of the bulk crystal, at the slab's calculated lattice. The scales' crystals have lattices of their own, so even a pure metal's line can differ a little from the one that sets its scale.", "binding_energy_eV": {"W 4f7/2": {"r²SCAN": 31.39, "RPBE": 31.39, "PBEsol": 31.39}}, "clean_face's_work_function_eV": {"r²SCAN": 4.92, "RPBE": 4.68, "PBEsol": 4.92}, "work_function_with_the_species_in_r²SCAN_eV": 3.85}, "lines": [{"line": "N 1s", "atom": "N1", "which_is": "N in pyrrole, bonded to H and 2 C, and to W of the surface", "atoms_like_it_with_itself": 1, "bond_lengths_ang": {"H": [1.02], "C": [1.47, 1.47], "surface W": [2.21]}, "height_over_the_clean_face's_outermost_heavy_atom_ang": 2.2, "binding_energy_eV": {"r²SCAN": 399.84, "RPBE": 399.89, "PBEsol": 400.0}, "shifts": [{"from": "free pyrrole's N bonded to H and 2 C", "eV": {"r²SCAN": -1.42, "RPBE": -1.52, "PBEsol": -1.32}, "initial-state_part_in_r²SCAN_eV": 1.55, "final-state_part_in_r²SCAN_eV": -2.97}], "in_r²SCAN": {"bader_charge_without_and_with_the_hole_e": [-1.2, -1.21], "species'_gain_of_bader_electrons_with_the_hole": 0.73, "correction_for_the_hole's_images_already_included_eV": -0.01}}, {"line": "C 1s", "atom": "C2", "which_is": "C in pyrrole, bonded to H and 2 C, and to 2 W of the surface", "atoms_like_it_with_itself": 2, "bond_lengths_ang": {"H": [1.08], "C": [1.48, 1.49], "surface W": [2.38, 2.45]}, "height_over_the_clean_face's_outermost_heavy_atom_ang": 2.1, "binding_energy_eV": {"r²SCAN": 284.31, "RPBE": 284.37, "PBEsol": 284.49}, "shifts": [{"from": "free pyrrole's C bonded to H and 2 C", "eV": {"r²SCAN": -0.66, "RPBE": -0.76, "PBEsol": -0.58}, "initial-state_part_in_r²SCAN_eV": 2.53, "final-state_part_in_r²SCAN_eV": -3.19}], "in_r²SCAN": {"bader_charge_without_and_with_the_hole_e": [-0.36, -1.2], "species'_gain_of_bader_electrons_with_the_hole": 0.81, "correction_for_the_hole's_images_already_included_eV": 0.0}}, {"line": "C 1s", "atom": "C3", "which_is": "C in pyrrole, bonded to H, N and C, and to W of the surface", "atoms_like_it_with_itself": 2, "bond_lengths_ang": {"H": [1.08], "N": [1.47], "C": [1.49], "surface W": [2.19]}, "height_over_the_clean_face's_outermost_heavy_atom_ang": 2.1, "binding_energy_eV": {"r²SCAN": 284.77, "RPBE": 284.82, "PBEsol": 284.94}, "shifts": [{"from": "free pyrrole's C bonded to H, N and C", "eV": {"r²SCAN": -1.07, "RPBE": -1.17, "PBEsol": -0.99}, "initial-state_part_in_r²SCAN_eV": 1.97, "final-state_part_in_r²SCAN_eV": -3.04}], "in_r²SCAN": {"bader_charge_without_and_with_the_hole_e": [0.04, -0.83], "species'_gain_of_bader_electrons_with_the_hole": 0.8, "correction_for_the_hole's_images_already_included_eV": -0.01}}, {"line": "W 4f7/2", "atom": "W4", "which_is": "surface W bonded to 10 W, and to 2 C of the species", "atoms_like_it_with_itself": 2, "bond_lengths_ang": {"W": "2.70 to 3.28", "species C": [2.19, 2.38]}, "height_over_the_clean_face's_outermost_heavy_atom_ang": 0.0, "binding_energy_eV": {"r²SCAN": 30.98, "RPBE": 31.02, "PBEsol": 31.02}, "shifts": [{"from": "the substrate's own line", "eV": {"r²SCAN": -0.41, "RPBE": -0.38, "PBEsol": -0.37}, "initial-state_part_in_r²SCAN_eV": -0.31, "final-state_part_in_r²SCAN_eV": -0.1}], "in_r²SCAN": {"bader_charge_without_and_with_the_hole_e": [0.29, -0.31], "correction_for_the_hole's_images_already_included_eV": 0.0}}, {"line": "W 4f7/2", "atom": "W5", "which_is": "surface W bonded to 10 W, and to 2 C of the species", "atoms_like_it_with_itself": 1, "bond_lengths_ang": {"W": "2.71 to 3.24", "species C": [2.45, 2.45]}, "height_over_the_clean_face's_outermost_heavy_atom_ang": 0.1, "binding_energy_eV": {"r²SCAN": 31.5, "RPBE": 31.49, "PBEsol": 31.49}, "shifts": [{"from": "the substrate's own line", "eV": {"r²SCAN": 0.11, "RPBE": 0.09, "PBEsol": 0.1}, "initial-state_part_in_r²SCAN_eV": 0.29, "final-state_part_in_r²SCAN_eV": -0.18}], "in_r²SCAN": {"bader_charge_without_and_with_the_hole_e": [0.25, -0.32], "correction_for_the_hole's_images_already_included_eV": 0.0}}, {"line": "W 4f7/2", "atom": "W6", "which_is": "surface W bonded to 10 W, and to N of the species", "atoms_like_it_with_itself": 1, "bond_lengths_ang": {"W": "2.70 to 3.22", "species N": [2.21]}, "height_over_the_clean_face's_outermost_heavy_atom_ang": 0.1, "binding_energy_eV": {"r²SCAN": 31.44, "RPBE": 31.43, "PBEsol": 31.43}, "shifts": [{"from": "the substrate's own line", "eV": {"r²SCAN": 0.05, "RPBE": 0.04, "PBEsol": 0.04}, "initial-state_part_in_r²SCAN_eV": 0.23, "final-state_part_in_r²SCAN_eV": -0.18}], "in_r²SCAN": {"bader_charge_without_and_with_the_hole_e": [0.32, -0.26], "correction_for_the_hole's_images_already_included_eV": 0.0}}], "agreement_of_the_functionals": {"shifts_whose_sign_they_agree_on": 4, "shifts_whose_sign_they_disagree_on": 0, "other_shifts_within_0.1_eV_of_zero_in_one_or_more": 2, "their_mean_span": "0.10 eV, or 17% of the shifts' mean size"}, "clean_face's_top_atoms'_binding_energies_in_r²SCAN_eV": ["W bonded to 10 W, 0.0 Å deep: 31.16", "W bonded to 14 W, 2.2 Å deep: 31.40"], "structure": {"about": "In Å, with z along the outward normal. The atoms with lines are numbered, and the rest of the species and the slab's nearest atoms follow.", "cell_ang": [[10.951, 0.0, 0.0], [-3.65, 10.325, 0.0], [0.0, 0.0, 20.0]], "atoms": ["N1 0.00 0.00 0.00", "C2 2.30 -0.72 -0.13", "C3 0.02 -1.47 -0.12", "W4 2.14 0.49 -2.18", "W5 2.96 -2.09 -2.05", "W6 -0.66 0.46 -2.06", "C 1.44 -1.93 -0.13", "C 1.39 0.47 -0.12", "H 1.71 -2.77 0.49", "H 3.18 -0.69 0.49", "H 1.63 1.29 0.54", "H -0.49 0.35 0.82", "H -0.68 -1.96 0.54", "W 0.25 -2.18 -2.18", "W 3.04 1.76 -4.39", "W -3.35 0.43 -2.19", "W -1.53 3.02 -2.19", "W 1.19 -0.84 -4.35", "W 4.88 0.45 -2.21", "W 1.19 3.06 -2.19", "W -1.53 -0.85 -4.34", "W 0.29 1.73 -4.34", "W 3.93 -0.84 -4.35", "W 2.11 -3.43 -4.35", "W 5.74 -2.13 -2.19", "W 3.92 -4.70 -2.19", "W 3.94 3.03 -2.21", "W -2.44 1.72 -4.35", "W -2.49 -2.14 -2.19", "W 1.20 -4.75 -2.21", "W 4.83 -3.41 -4.34"]}, "run_times": ["the ground state of a slab in VASP, in PBEsol and then RPBE and then r²SCAN (74 atoms): 3,524 s on 16 vCPUs (AMD EPYC).", "a core hole of a slab in VASP, in PBEsol and then RPBE and then r²SCAN, 6 runs (74 atoms): 4,753 to 7,459 s each on 16 vCPUs (AMD EPYC)."]}